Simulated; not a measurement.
{"material": "P6₃/mmc Ti₃AlC₂(0001) on P6₃/mcm Hf₅Ge₃(0001)", "family": "joints between two conductors", "design": {"substrate": "Hf5Ge3", "film": "Ti3AlC2", "fit": 1}, "method": "One abrupt interface between two stoichiometric slabs in vacuum, at 0 K, with the film strained to the substrate. Each crystal was relaxed beforehand in r²SCAN+rVV10 in VASP. The learned potential PET-MAD ranked its faces and endings, and with D3 chose the arrangement, and but for a ferromagnet set the film's thinning and inner displacements and each slab's far face, which DFT holds as they are. r²SCAN+rVV10 in our DFT code (PAW, 480 eV, dipole correction) relaxed up to 6 Å on each side of the interface, and the same atoms of each slab alone, for up to three pairs of endings. The values are those of the pair with the highest work of separation less what its two cuts cost in the potential.", "check_against_measurements": {"summary": "The works were compared with published values for 30 pairs. The 6 pairs of solid elements, whose values rest on estimated surface energies, were 0.27 J/m² off (root mean square), but the 24 of a metal on a carbide, nitride or boride, mostly measured as liquid drops and then raised by 28% (the median by which the solid metals' calculated surface energies exceed their liquids' measured surface tensions), were 1.3 J/m² too high on average, and their differences hardly beat predicting none (1.15 against 1.26 J/m²). The work functions of 41 faces, nearly all of elements, were 0.31 eV off, and 0.11 eV too low on average. Works between other compounds, and the distance, are unchecked. About a fifth of the library was added after this comparison: most of its magnets, ordered alloys and semimetals, every crystal of over 24 atoms, and those with Pr, Nd or a noble gas.", "properties": {"work of separation": {"bar": "missed, with an error in a change of 1.18 J/m², against a bar of 0.45 and 1.44 for predicting no change", "least_change_taken_as_resolved": "1.45 J/m²"}, "contact potential": {"bar": "missed, with an error in a change of 0.41 eV, against a bar of 0.30 and 0.82 for predicting no change", "least_change_taken_as_resolved": "0.45 eV"}}}, "known_limit": "Where a line on other endings gives only their values, their warnings weren't printed. Such an ending may have a field, charge in its bands, next to no gap or rearranged atoms, as about half of those in a test of junctions did.", "warnings": ["Nothing tests whether the two crystals would react, or whether this interface could be grown. Other faces, endings or oxygen contents can give very different values."], "substrate": {"formula": "Hf5Ge3", "space_group": "P6_3/mcm", "lattice_lengths_A": [7.929, 7.929, 5.502], "face": "(0001)", "cells_in_the_ending": 1, "outer_planes_before_relaxing": "Hf₃Ge₃, Hf₂ at 1.4 Å, Hf₃Ge₃ at 2.8 Å", "bare_work_function_eV": 4.21}, "film": {"formula": "Ti3AlC2", "space_group": "P6_3/mmc", "lattice_lengths_A": [3.067, 3.067, 18.604], "face": "(0001)", "cells_in_the_ending": 1, "outer_planes_before_relaxing": "Ti, C at 1.1 Å, Ti at 2.4 Å", "bare_work_function_eV": 4.86}, "fit": "7 cells of Ti₃AlC₂(0001) on 1 of Hf₅Ge₃(0001), with [5-4-10] along [11-20], in 54.4 Å² and 124 atoms; the film is strained by −2.3% and −2.3% in the plane and +1.4% along its normal", "values": {"work_of_separation_J_per_m2": 3.8, "shortest_distance_across_A": 2.67, "contact_potential_eV": 0.65}, "standard_errors": {}, "definitions": {"work_of_separation_J_per_m2": "The energy to part the interface into two relaxed slabs, with the film still strained.", "shortest_distance_across_A": "The shortest distance between an atom of the substrate and one of the film.", "contact_potential_eV": "The film's work function less the substrate's, on the bare faces that join."}, "search": ["the learned potential PET-MAD, with D3's dispersion, relaxed 128 placings of 6 pairs of endings, and has a work of separation of 4.24 J/m² for this one", "Hf₅Ge₃ ends, before relaxing and in one cell of its face, in Hf₃Ge₃, Hf₂ at 1.4 Å, Hf₃Ge₃ at 2.8 Å", "Ti₃AlC₂ ends, before relaxing and in one cell of its face, in Ti, C at 1.1 Å, Ti at 2.4 Å"], "other_endings": ["in the same DFT with Hf₅Ge₃ ending in Hf₂, Hf₃Ge₃ at 1.4 Å, Hf₂ at 2.8 Å and Ti₃AlC₂ ending in Al, Ti at 2.3 Å, which ranks 0.59 J/m² behind: contact potential +1.12 eV and work of separation 3.25 J/m²", "in the same DFT with Hf₅Ge₃ ending in Hf, Hf₃Ge₃ at 1.4 Å, Hf₂ at 2.8 Å, which ranks 0.59 J/m² behind: contact potential +1.59 eV and work of separation 3.27 J/m²"], "bonding": "shortest distance across 2.67 Å (Ti–Ge, the film's atom first); contacts within 1.17 times their covalent radii and 0.7 Å of both atoms' shortest: Ti–Ge 16.5 per nm² at 2.67–3.10 Å, Ti–Hf 18.4 per nm² at 2.96–3.41 Å", "structure": {"cell_A": [[7.929, 0.0, 0.0], [-3.964, 6.867, 0.0], [0.0, 0.0, 44.8]], "symbols": "Hf Hf Hf Hf Hf Ge Ge Ge Hf Hf Hf Hf Hf Ge Ge Ge Hf Hf Hf Hf Hf Ge Ge Ge Hf Hf Hf Hf Hf Ge Ge Ge Hf Hf Hf Hf Hf Ge Ge Ge Al Ti C Ti C Ti Al Ti C Ti C Ti Al Ti C Ti C Ti Al Ti C Ti C Ti Al Ti C Ti C Ti Al Ti C Ti C Ti Al Ti C Ti C Ti Al Ti C Ti C Ti Al Ti C Ti C Ti Al Ti C Ti C Ti Al Ti C Ti C Ti Al Ti C Ti C Ti Al Ti C Ti C Ti Al Ti C Ti C Ti", "substrate_atoms": 40, "positions_from_the_learned_potential_A": [[3.96, 2.3, 6.81], [-0.01, 4.58, 6.81], [-2.99, 5.18, 8.38], [5.97, 0.0, 8.38], [0.98, 1.69, 8.38], [6.36, 2.71, 8.07], [3.13, 0.0, 8.06], [2.39, 4.16, 8.06], [-0.0, 4.58, 9.55], [3.96, 2.29, 9.56], [6.92, 1.74, 10.95], [2.01, 0.0, 10.95], [2.95, 5.12, 10.95], [-2.42, 4.19, 10.98], [0.87, 6.87, 10.98], [1.55, 2.68, 10.98], [3.96, 2.29, 12.35], [-0.0, 4.58, 12.35], [-2.96, 5.13, 13.73], [5.93, -0.0, 13.73], [1.0, 1.73, 13.73], [-1.54, 2.67, 13.73], [-0.88, 6.87, 13.73], [2.42, 4.19, 13.73], [0.0, 4.58, 15.15], [3.97, 2.29, 15.11], [6.91, 1.76, 16.48], [2.03, 0.01, 16.48], [2.96, 5.1, 16.48], [-2.4, 4.19, 16.48], [0.87, 6.85, 16.48], [1.54, 2.69, 16.48], [3.97, 2.29, 17.89], [0.0, 4.58, 18.11], [-3.01, 5.27, 19.0], [2.12, 6.85, 18.99], [0.92, 1.62, 19.0], [6.27, 2.7, 19.33], [3.18, 0.09, 19.33], [2.46, 4.08, 19.33], [3.41, 0.65, 37.99], [1.71, 0.32, 35.73], [-1.13, 5.88, 34.62], [3.41, 0.64, 33.32], [1.71, 0.32, 32.02], [-1.12, 5.88, 30.91], [3.41, 0.65, 28.62], [-1.13, 5.88, 26.32], [1.71, 0.32, 25.22], [3.41, 0.67, 23.89], [-1.12, 5.88, 22.64], [1.68, 0.3, 21.55], [0.01, 4.57, 37.99], [-1.69, 4.24, 35.73], [-0.56, 2.93, 34.62], [0.01, 4.57, 33.32], [-1.69, 4.24, 32.02], [-0.56, 2.93, 30.91], [0.01, 4.57, 28.62], [-0.56, 2.94, 26.32], [-1.69, 4.24, 25.22], [0.01, 4.57, 23.94], [-0.56, 2.94, 22.64], [-1.68, 4.25, 21.52], [-2.82, 5.55, 37.99], [3.4, 5.22, 35.73], [4.54, 3.91, 34.62], [-2.82, 5.55, 33.32], [3.41, 5.22, 32.02], [4.54, 3.91, 30.91], [-2.82, 5.55, 28.62], [4.54, 3.92, 26.32], [3.4, 5.22, 25.22], [-2.82, 5.54, 23.93], [4.54, 3.9, 22.57], [3.4, 5.26, 21.55], [0.57, 1.63, 37.99], [6.8, 1.3, 35.73], [-3.96, 6.86, 34.62], [0.57, 1.62, 33.32], [6.81, 1.3, 32.02], [-3.95, 6.86, 30.91], [0.58, 1.63, 28.62], [-3.96, 6.86, 26.32], [6.8, 1.3, 25.22], [0.59, 1.63, 23.93], [-3.96, 6.86, 22.69], [6.84, 1.29, 21.55], [5.67, 2.61, 37.99], [3.97, 2.28, 35.73], [5.1, 0.97, 34.62], [5.67, 2.6, 33.32], [3.97, 2.28, 32.02], [5.11, 0.97, 30.91], [5.67, 2.61, 28.62], [5.1, 0.97, 26.32], [3.97, 2.28, 25.22], [5.65, 2.6, 23.89], [5.09, 0.98, 22.57], [3.97, 2.28, 21.27], [2.84, 3.59, 37.99], [1.14, 3.26, 35.73], [2.27, 1.95, 34.62], [2.84, 3.58, 33.32], [1.14, 3.26, 32.02], [2.28, 1.95, 30.91], [2.84, 3.59, 28.62], [2.27, 1.95, 26.32], [1.15, 3.26, 25.22], [2.86, 3.57, 23.89], [2.29, 1.97, 22.57], [1.13, 3.27, 21.52], [2.27, 6.53, 37.99], [0.57, 6.2, 35.73], [1.71, 4.89, 34.62], [2.27, 6.53, 33.32], [0.58, 6.2, 32.02], [1.71, 4.9, 30.91], [2.27, 6.53, 28.62], [1.71, 4.9, 26.32], [0.57, 6.21, 25.22], [2.26, 6.54, 23.93], [1.7, 4.89, 22.64], [0.57, 6.19, 21.52]], "relaxed_positions_A": [[3.96, 2.3, 6.81], [-0.01, 4.58, 6.81], [-2.99, 5.18, 8.38], [5.97, 0.0, 8.38], [0.98, 1.69, 8.38], [6.36, 2.71, 8.07], [3.13, 0.0, 8.06], [2.39, 4.16, 8.06], [-0.0, 4.58, 9.55], [3.96, 2.29, 9.56], [6.92, 1.74, 10.95], [2.01, 0.0, 10.95], [2.95, 5.12, 10.95], [-2.42, 4.19, 10.98], [0.87, 6.87, 10.98], [1.55, 2.68, 10.98], [3.96, 2.29, 12.35], [0.0, 4.58, 12.35], [-2.96, 5.13, 13.73], [5.93, 0.0, 13.73], [1.0, 1.73, 13.73], [-1.54, 2.67, 13.73], [-0.88, 6.87, 13.73], [2.42, 4.19, 13.73], [0.0, 4.58, 15.15], [3.97, 2.29, 15.11], [6.91, 1.75, 16.51], [2.04, 0.01, 16.51], [2.98, 5.12, 16.53], [-2.4, 4.19, 16.46], [0.87, 6.85, 16.47], [1.55, 2.71, 16.47], [3.97, 2.29, 17.92], [0.01, 4.57, 18.13], [-2.99, 5.25, 19.03], [2.09, 6.85, 19.02], [0.92, 1.64, 19.02], [6.3, 2.69, 19.34], [3.15, 0.07, 19.33], [2.45, 4.11, 19.34], [3.41, 0.65, 38.0], [1.71, 0.32, 35.74], [-1.13, 5.88, 34.63], [3.41, 0.64, 33.33], [1.71, 0.32, 32.03], [-1.12, 5.88, 30.92], [3.41, 0.65, 28.63], [-1.12, 5.88, 26.33], [1.71, 0.32, 25.23], [3.41, 0.67, 23.91], [-1.12, 5.88, 22.66], [1.68, 0.3, 21.56], [0.01, 4.57, 38.0], [-1.69, 4.24, 35.74], [-0.56, 2.93, 34.63], [0.01, 4.57, 33.33], [-1.69, 4.24, 32.03], [-0.56, 2.94, 30.92], [0.01, 4.57, 28.63], [-0.56, 2.94, 26.33], [-1.69, 4.24, 25.24], [0.01, 4.58, 23.94], [-0.56, 2.94, 22.66], [-1.69, 4.25, 21.56], [-2.82, 5.55, 38.0], [3.41, 5.22, 35.74], [4.54, 3.92, 34.63], [-2.82, 5.55, 33.33], [3.41, 5.22, 32.03], [4.54, 3.92, 30.92], [-2.82, 5.55, 28.63], [4.54, 3.92, 26.33], [3.4, 5.23, 25.23], [-2.83, 5.55, 23.95], [4.54, 3.91, 22.6], [3.4, 5.27, 21.56], [0.58, 1.63, 38.0], [6.8, 1.3, 35.74], [-3.96, 6.86, 34.63], [0.58, 1.62, 33.33], [6.81, 1.3, 32.03], [-3.95, 6.86, 30.92], [0.58, 1.63, 28.63], [-3.96, 6.86, 26.33], [6.8, 1.31, 25.23], [0.58, 1.64, 23.95], [-3.96, 6.86, 22.69], [6.83, 1.29, 21.56], [5.67, 2.61, 38.0], [3.97, 2.28, 35.74], [5.1, 0.97, 34.63], [5.67, 2.61, 33.33], [3.97, 2.28, 32.03], [5.11, 0.97, 30.92], [5.67, 2.61, 28.63], [5.11, 0.97, 26.33], [3.97, 2.29, 25.23], [5.65, 2.6, 23.91], [5.09, 0.98, 22.59], [3.97, 2.3, 21.33], [2.84, 3.59, 38.0], [1.14, 3.26, 35.74], [2.27, 1.95, 34.63], [2.84, 3.59, 33.33], [1.14, 3.26, 32.03], [2.28, 1.95, 30.92], [2.84, 3.59, 28.63], [2.27, 1.96, 26.33], [1.14, 3.27, 25.24], [2.85, 3.58, 23.91], [2.28, 1.97, 22.59], [1.13, 3.27, 21.55], [2.27, 6.54, 38.0], [0.57, 6.2, 35.74], [1.71, 4.9, 34.63], [2.28, 6.53, 33.33], [0.58, 6.2, 32.03], [1.71, 4.9, 30.92], [2.28, 6.53, 28.63], [1.71, 4.9, 26.33], [0.57, 6.21, 25.24], [2.26, 6.54, 23.95], [1.7, 4.9, 22.66], [0.57, 6.2, 21.55]], "largest_force_eV_per_A": 0.029}, "run_times": ["structure search with the learned potential PET-MAD and D3 (124 atoms): 373 s on 16 vCPUs (AMD EPYC).", "r²SCAN+rVV10 relaxation of a slab in our DFT code, 8 runs (40 to 124 atoms): 42 to 222 s each on 16 vCPUs (AMD EPYC, Intel Xeon).", "r²SCAN+rVV10 single point of a slab in our DFT code, 3 runs (124 atoms): 226 to 607 s each on 60 vCPUs (AMD EPYC, Intel Xeon).", "r²SCAN+rVV10 single point of a slab in our DFT code, 5 runs (40 to 84 atoms): 75 to 226 s each on 16 vCPUs (AMD EPYC, Intel Xeon)."]}